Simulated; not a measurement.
{"formula": "CuAlCr4Se8", "space_group": "F-43m", "property": "magnetocrystalline anisotropy and orbital moments", "method": {"name": "r²SCAN with spin–orbit coupling, by second variation with a local stand-in for r²SCAN's exchange–correlation kernel in the spins' response", "program": "dft", "known_error": "We haven't tested its orbital moments against measurements."}, "notes": ["The crystal and its order are cubic, so to second order in the coupling no direction is favoured. The fourth-order constant that is left isn't calculated.", "Orbital moments are means over a site's atoms, within atomic spheres, in second variation, and positive where parallel to the atom's spin.", "The finest k-mesh has 64 points, with 160 empty bands and a smearing of 0.05 eV.", "An element's sites are numbered as they come in the structure.", "The remaining notes are on the crystal's structure and ground state.", "r²SCAN can choose the wrong magnetic order, or give one to a crystal that really has none."], "caution": "The crystal's structure or ground state is in some doubt; see the notes after the results.", "structure": {"cell": {"a": 10.488}, "sites": [["Cu", "4a", 0, 0, 0], ["Al", "4c", 0.25, 0.25, 0.25], ["Cr", "16e", 0.6287, 0.6287, 0.6287], ["Se", "16e", 0.3827, 0.3827, 0.3827], ["Se", "16e", 0.8671, 0.8671, 0.8671]], "relaxed_in": "r²SCAN", "starting_structure": "a calculated one from the Materials Project"}, "values": {"anisotropy_constant_MJ_per_m3": null, "spin_magnetisation_T": 0.48, "orbital_moments_μB": {"spins along a": {"Cu": 0.006, "Cr": -0.003, "Se2": 0.004}}}, "ground_state": {"method": "r²SCAN", "program": "dft", "energy_above_hull_meV_per_atom": 0, "magnetic_order": "ferromagnetic"}, "notes_on_the_results": {"notes": ["Spin–orbit coupling is added to the collinear state by second variation. In r²SCAN the spin moments within atomic spheres are Cu −0.09, Cr 2.92, Se1 −0.06, Se2 −0.12 μB. Without spin–orbit coupling, and on a rough k-mesh, the gap is about 0.7 eV.", "The remaining notes are on the crystal's structure and ground state.", "The gap depends on the magnetic order: on the k-points of the final runs in r²SCAN, an order with opposed spins at +2.2 meV per Cr has a gap about 0.4 eV wider than the given order's.", "Without a U, the gap in r²SCAN of a compound with moments on an open d shell can be several times too narrow."]}, "run_times": {"this_property": ["r²SCAN single point with force-theorem magnetic anisotropy (14 atoms, 4×4×4 k-mesh, spin-polarised): 1.7 min on 4 vCPUs (AMD EPYC)."]}}